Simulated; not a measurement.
{"formula": "Ca2CrRuO6", "space_group": "C2/m", "property": "Bader charges", "method": {"name": "r²SCAN+U (U = 1 eV on Cr), with Bader's analysis of the density", "program": "our DFT code", "known_error": "In our tests on over 100 crystals, our DFT code's and VASP's mean charges of an element differed by 0.01 e in the median, and by about 0.3 e at most, in perchlorates, where our DFT code's match a calculation with all the electrons."}, "notes": ["A Bader charge is not an oxidation state: in a salt it's usually smaller, and in an alloy it also counts how the atoms share the space.", "Our own script averages the atoms' charges, and gives any maximum of the density on a bond between two like atoms of a non-metal or metalloid to those atoms.", "The remaining notes are on the crystal's structure and ground state.", "r²SCAN+U can choose the wrong magnetic order, or give one to a crystal that really has none."], "caution": "The crystal's structure or ground state is in some doubt; see the notes after the results.", "values": {"mean_charges_e": {"Ca": 1.61, "Cr": 1.93, "Ru": 2.09, "O": -1.21}, "mean_basin_volumes_Å3": {"Ca": 11.4, "Cr": 7.3, "Ru": 9.6, "O": 11.9}}, "structure": {"cell": {"a": 9.318, "b": 5.39, "c": 5.431, "beta": 125.6}, "sites": [["Ca", "4i", 0.2502, 0, 0.7369], ["Cr", "2a", 0, 0, 0], ["Ru", "2d", 0, 0.5, 0.5], ["O", "4i", 0.2512, 0, 0.1624], ["O", "8j", 0.0488, 0.2502, 0.2996]], "relaxed_in": "r²SCAN+U (U = 1 eV on Cr)", "starting_structure": "a calculated one from the Alexandria database"}, "ground_state": {"method": "r²SCAN+U", "program": "our DFT code", "energy_above_hull_meV_per_atom": 17, "magnetic_order": "ferrimagnetic"}, "notes_on_the_results": {"notes": ["The remaining notes are on the crystal's structure and ground state.", "The crystal lies 17 meV per atom above another structure of this formula, one built by analogy with a form of Ca₂FeRuO₆, in space group P2_1/c.", "The crystal has moments on Ru, which has no U, and in our tests on such compounds the gap in r²SCAN+U was typically a third of HSE06's.", "The ground state leaves out spin–orbit coupling, which is strong on Ru, and can change or remove the moments, and with them the order and any gap."]}, "run_times": {"this_property": ["Our DFT code, r²SCAN+U single point with Bader charges (10 atoms, 7×7×7 k-mesh, spin-polarised): 25 s on 16 vCPUs (Intel Xeon)."]}}